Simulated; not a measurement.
{"formula": "H3PO4", "space_group": "P2_1/c", "property": "band gap", "method": {"name": "HSE06, without phonons or spin–orbit coupling, but for the values that name the coupling", "program": "dft", "known_error": "In our tests on crystals of molecules or rare-gas atoms, HSE06's gap was 2 to 4.6 eV narrower than our G₀W₀'s and 3.8 narrower than one measured band gap, though 0.3 above one edge of absorption."}, "structure": {"cell": {"a": 5.626, "b": 4.752, "c": 11.34, "beta": 94.64}, "sites": [["H", "4e", 0.0297, 0.1471, 0.3235], ["H", "4e", 0.226, 0.0607, 0.962], ["H", "4e", 0.355, 0.0174, 0.6731], ["P", "4e", 0.2936, 0.6857, 0.8628], ["O", "4e", 0.1841, 0.113, 0.3747], ["O", "4e", 0.2098, 0.6799, 0.2467], ["O", "4e", 0.2231, 0.6442, 0.4722], ["O", "4e", 0.4321, 0.155, 0.6196]], "relaxed_in": "r²SCAN+rVV10", "starting_structure": "a calculated one from the Materials Project"}, "values": {"band_gap_eV": 8.0, "gap_type": "direct", "valence_top_at": "Γ", "conduction_bottom_at": "Γ", "least_direct_gap_eV": 8.0, "band_gap_with_spin_orbit_eV": 8.0}, "ground_state": {"method": "r²SCAN+rVV10", "program": "dft", "energy_above_hull_meV_per_atom": 0, "band_gap_eV": 6.66, "magnetic_order": "none"}, "notes_on_the_results": {"notes": ["Spin–orbit coupling doesn't change the gap in r²SCAN on this structure, and so is taken not to change HSE06's."]}, "run_times": {"this_property": ["HSE06 single point with band energies (32 atoms, 18 k-points, bands at 7 k-points): 15 s on 16 vCPUs (AMD EPYC).", "r²SCAN single point (32 atoms, 32 k-points): 10 s on 4 vCPUs (AMD EPYC).", "r²SCAN single point (32 atoms, 128 k-points): 11 s on 16 vCPUs (AMD EPYC).", "r²SCAN single point with band energies (32 atoms, 32 k-points, bands at 92 k-points): 9 s on 16 vCPUs (AMD EPYC).", "r²SCAN single point with band energies (32 atoms, 32 k-points, bands at 5 k-points): 9 s on 4 vCPUs (AMD EPYC).", "r²SCAN+SOC single point with band energies (32 atoms, 32 k-points, with a search for the band edges over many further k-points): 11 s on 16 vCPUs (AMD EPYC).", "Together these used 14 vCPU-minutes.", "Of these, the runs added for a study of the band edges with spin–orbit coupling (methods run: r²SCAN, r²SCAN+SOC) used 9.5 vCPU-minutes.", "A calculation may also rest on runs that weren't added for it."]}}